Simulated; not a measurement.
{"formula": "Bi3Ru3O11", "space_group": "Pn-3", "property": "Bader charges", "method": {"name": "r²SCAN, with Bader's analysis of the density", "program": "our DFT code", "known_error": "In our tests on over 100 crystals, our DFT code's and VASP's mean charges of an element differed by 0.01 e in the median, and by about 0.3 e at most, in perchlorates, where our DFT code's match a calculation with all the electrons."}, "notes": ["Sites are numbered by element in the order of the structure's list, and are given only where an element's atoms differ by 0.05 e or more.", "A Bader charge is not an oxidation state: in a salt it's usually smaller, and in an alloy it also counts how the atoms share the space.", "Our own script averages the atoms' charges, and gives any maximum of the density on a bond between two like atoms of a non-metal or metalloid to those atoms.", "Electrons between the atoms, as in an electride, count as an atom's unless the density has a maximum there.", "The values leave out spin–orbit coupling.", "The remaining notes are on the crystal's structure and ground state.", "Without a U, r²SCAN can turn an insulating oxide or halide with moments into a metal.", "The magnetic orders were compared without spin–orbit coupling, which is strong on Ru, and can change which is lowest.", "r²SCAN can give a metal moments that are too large, or that the real one lacks, and can choose the wrong order."], "caution": "The crystal's structure or ground state is in some doubt; see the notes after the results.", "structure": {"origin_choice": 2, "cell": {"a": 9.312}, "sites": [["Bi", "4b", 0, 0, 0], ["Bi", "8e", 0.3837, 0.3837, 0.3837], ["Ru", "12g", 0.113, 0.75, 0.25], ["O", "8e", 0.1475, 0.1475, 0.1475], ["O", "12f", 0.59, 0.25, 0.25], ["O", "24h", 0.0364, 0.1002, 0.7561]], "relaxed_in": "r²SCAN", "starting_structure": "a measured one from the Crystallography Open Database"}, "values": {"mean_charges_e": {"Bi": 2.04, "Ru": 1.86, "O": -1.06}, "charges_of_unlike_sites_e": {"Bi1": 2.07, "Bi2": 2.02, "O1": -1.2, "O2": -1.01, "O3": -1.04}, "mean_basin_volumes_Å3": {"Bi": 16.8, "Ru": 10.1, "O": 11.0}}, "ground_state": {"method": "r²SCAN", "program": "our DFT code", "energy_above_hull_meV_per_atom": 0, "magnetic_order": "ferrimagnetic", "kind_of_order_is_decided_in_this_method": false}, "notes_on_the_results": {"notes": ["The remaining notes are on the crystal's structure and ground state.", "One compound that might be among its lowest competing phases, Bi₁₅Ru₁₆O₅₅ (from the Materials Project, space group Cm, with 172 atoms in its primitive cell), went uncalculated, so the energy above the hull may be too low.", "The magnetic order is undecided, since the lowest states are too close to rank with confidence.", "In its magnetic order, a distortion shifts atoms by up to 0.03 Å, which is averaged out in the structure that is given."]}, "run_times": {"this_property": ["Our DFT code, r²SCAN single point with Bader charges (68 atoms, 108 k-points, spin-polarised): 3.8 min on 16 vCPUs (AMD EPYC)."]}}